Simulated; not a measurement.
{"formula": "AuSbSe", "space_group": "Pm", "property": "plasma frequency and Fermi velocity", "method": {"name": "r²SCAN", "program": "The DFT code and BoltzTraP2 26.3.1", "known_error": "In our tests on 28 metals, its plasma frequencies missed the measured ones by 13% in the median and were mostly too high, most of all in the magnets Fe and FeSn, at 1.7 and 2.6 times the measured."}, "notes": ["BoltzTraP2 interpolated the bands from 405 irreducible k-points. The sums over the Fermi surface are at 300 K, without spin–orbit coupling. The plasma frequency is Drude's, unscreened. All electrons are taken to have one mean free path λ, which isn't calculated. Correlations that make electrons heavier are left out."], "caution": "The crystal's structure or ground state is in some doubt; see the notes after the results.", "structure": {"cell": {"a": 4.29, "b": 5.616, "c": 6.338, "beta": 109.63}, "sites": [["Au", "1a", 0, 0, 0], ["Au", "1b", 0.3374, 0.5, 0.6608], ["Sb", "1a", 0.3027, 0, 0.6973], ["Sb", "1b", 0.6336, 0.5, 0.3559], ["Se", "1a", 0.7343, 0, 0.3118], ["Se", "1b", 0.083, 0.5, 0.983]], "relaxed_in": "r²SCAN", "starting_structure": "a calculated one from the Alexandria database"}, "values": {"plasma_frequency_eV": 5.07, "rms_fermi_velocity_1e5_m_per_s": 8.65, "resistivity_times_mean_free_path_1e-16_ohm_m2": 17.9, "lowest_plasma_frequency_eV": 2.15, "highest_plasma_frequency_eV": 7.6, "resistivity_times_mean_free_path_along_best_axis_1e-16_ohm_m2": 8.56, "resistivity_times_mean_free_path_along_worst_axis_1e-16_ohm_m2": 75.6}, "ground_state": {"method": "r²SCAN", "program": "dft", "energy_above_hull_meV_per_atom": 86, "magnetic_order": "none"}, "notes_on_the_results": {"notes": ["The plasma frequency is 7.60 eV along b, 3.82 at 19° from [101] and 2.15 at 4° from [10−1], with a root mean square of 5.07. On their own k-mesh, these sums have 0.31 states per eV and atom at the Fermi level.", "The resistivity times λ is 8.56 × 10⁻¹⁶ Ω m² along b, 26.6 at 19° from [101] and 75.6 at 4° from [10−1], with a harmonic mean of 17.9.", "The remaining notes are on the crystal's structure and ground state.", "The crystal lies 86 meV per atom above another structure of this formula, one built by analogy with a form of AuSbTe, in space group C2/c."]}, "run_times": {"this_property": ["r²SCAN single point with band energies, 3 runs (6 atoms, 324 k-points): from 9 s (bands at 320 k-points) to 25 s (bands at 405 k-points) on 16 vCPUs, summing to 50 s.", "BoltzTraP2, band interpolation and Boltzmann transport, 2 runs (6 atoms, 4 bands): 9 s (405 irreducible k-points) and 10 s (158 irreducible k-points) on 4 vCPUs (AMD EPYC).", "Together these used 15 vCPU-minutes."]}}